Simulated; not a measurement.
{"material": "amorphous CaO on InP", "family": "amorphous insulators on silicon, germanium and other cubic channels", "design": {"channel": "InP", "host": "Ca", "guest": null, "share": 0.3, "nitrogen": 0}, "what": "one periodic stack of amorphous CaO and InP(001), with two interfaces", "formula": "Ca77In48O89P40", "method": "A stack is periodic, with two abrupt interfaces on InP(001), and has no native oxide, interlayer, hydrogen or fixed charge. Both of the channel's faces end in In. The insulator has just enough extra anions to take the electrons of the faces' cut bonds. The insulator was melted and quenched between the faces by the learned potential PET-MAD, with every mass set to 25 u, under restraints that keep the channel whole, its back bonds free of anions, the anions apart and the film unpolarised. Then r²SCAN relaxed it for up to about eight steps at one k-point, with the channel's inner planes held, and lined up the two sides by the potentials at their atoms. The insulator's edges are medians over 6 cells of the glass alone, which PET-MAD quenched and r²SCAN relaxed. They are from PBE0 with 1/ε∞ of exact exchange, in one snapshot of PET-MAD's zero-point and 300 K vibrations. The channel's edges are HSE06's at r²SCAN's lattice, with the valence edge raised as spin–orbit coupling raises r²SCAN's. The code is our DFT code, but for the channel's lattice and spin–orbit shift and the glass's ε∞, which are VASP's.", "check_against_measurements": {"summary": "This method failed its check, against internal photoemission from one group on 12 channels and photoemission from seven groups on silicon. Between channels, a change in the insulator's conduction edge over the channel's valence edge was 0.68 eV off (root mean square), where 0.5 was allowed and predicting no change gives 0.70. A change of insulator was 0.69 eV off for electrons, against 0.64, and 0.87 for holes, against 0.92. Without silica, both were about twice as far off as predicting no change. Against internal photoemission, the conduction edges of insulators other than silica lay 0.5 eV too low on silicon, on average, and 0.5 eV too high on germanium. Barriers for holes were 0.7 eV too high on average, and Al₂O₃'s and HfO₂'s on silicon 0.9 to 2.3 eV too high. Nine of the alloy channels weren't compared, SiGe among them. The channel's gap, which the barrier for electrons subtracts, is unchecked, as are the density, the permittivity and the bonds.", "properties": {}}, "caveats": ["The potential feels no long-range field, and it sets where the ions near the interface end up, and so the interface's dipole. Melting eight pairs again in r²SCAN moved their mean barriers by up to 0.7 eV, and the standard errors leave that out.", "A stack has a gap if r²SCAN gives it over 0.3 eV at its one k-point. The others are averaged in, and the mean is unsound if they are the majority.", "By our own rule, a cell is partly crystallised if its cations' strongest Bragg peak is over half a perfect crystal's. Glassy ones have 0.15 to 0.4 of it, and some lie between.", "The hybrid's gaps of these glasses can miss those of real films by about 2 eV either way. Silica's is 9.9 eV against a measured 8.9 (Afanas'ev and Stesmans, 2000)."], "this_stack": {"electron_barrier_ev": 2.216, "hole_barrier_ev": 1.222, "r2scan_gap_at_one_k_point_ev": 1.284}, "mean_of_all_stacks": {"electron_barrier_ev": 1.958, "hole_barrier_ev": 1.481, "percent_with_a_gap": 100.0}, "partly_crystallised": false, "strongest_bragg_peak_of_the_cations": 0.309, "mean_atom_of_the_channel_faces": {"bonds_to_insulator_anions": 2.188, "bonds_to_insulator_cations": 0.125, "bonds_along_the_face": 0.0, "share_with_under_four_bonds": 0.125}, "largest_force_left_ev_angstrom": 0.111, "quench_ps": 13.8, "structure_from_learned_potential": {"lattice_angstrom": [[11.81, 0.0, 0.0], [0.0, 11.81, 0.0], [0.0, 0.0, 38.629]], "sites_fractional": [["In", 0.0073, 0.0071, 0.3813], ["In", 0.2344, 0.2445, 0.3851], ["In", 0.0335, 0.5132, 0.3855], ["In", 0.2863, 0.7516, 0.4048], ["In", 0.5045, 0.9977, 0.3847], ["In", 0.7284, 0.239, 0.3807], ["In", 0.5051, 0.5118, 0.3793], ["In", 0.7422, 0.7187, 0.3836], ["P", 0.131, 0.3774, 0.3442], ["P", 0.3741, 0.1254, 0.3482], ["P", 0.1339, 0.8665, 0.3502], ["P", 0.3695, 0.6403, 0.3481], ["P", 0.6203, 0.3751, 0.3419], ["P", 0.8728, 0.1288, 0.3458], ["P", 0.6332, 0.8685, 0.3476], ["P", 0.8837, 0.6138, 0.3458], ["In", 0.0007, 0.2527, 0.3061], ["In", 0.2453, 0.9953, 0.3082], ["In", 0.0057, 0.754, 0.308], ["In", 0.256, 0.508, 0.3068], ["In", 0.4949, 0.247, 0.3056], ["In", 0.7505, 0.9984, 0.3065], ["In", 0.4997, 0.7507, 0.3071], ["In", 0.7521, 0.4989, 0.3053], ["P", 0.125, 0.125, 0.2675], ["P", 0.375, 0.375, 0.2675], ["P", 0.125, 0.625, 0.2675], ["P", 0.375, 0.875, 0.2675], ["P", 0.625, 0.125, 0.2675], ["P", 0.875, 0.375, 0.2675], ["P", 0.625, 0.625, 0.2675], ["P", 0.875, 0.875, 0.2675], ["In", 0.0, 0.0, 0.2293], ["In", 0.25, 0.25, 0.2293], ["In", 0.0, 0.5, 0.2293], ["In", 0.25, 0.75, 0.2293], ["In", 0.5, 0.0, 0.2293], ["In", 0.75, 0.25, 0.2293], ["In", 0.5, 0.5, 0.2293], ["In", 0.75, 0.75, 0.2293], ["P", 0.125, 0.375, 0.1911], ["P", 0.375, 0.125, 0.1911], ["P", 0.125, 0.875, 0.1911], ["P", 0.375, 0.625, 0.1911], ["P", 0.625, 0.375, 0.1911], ["P", 0.875, 0.125, 0.1911], ["P", 0.625, 0.875, 0.1911], ["P", 0.875, 0.625, 0.1911], ["In", 0.0, 0.25, 0.1529], ["In", 0.25, 0.0, 0.1529], ["In", 0.0, 0.75, 0.1529], ["In", 0.25, 0.5, 0.1529], ["In", 0.5, 0.25, 0.1529], ["In", 0.75, 0.0, 0.1529], ["In", 0.5, 0.75, 0.1529], ["In", 0.75, 0.5, 0.1529], ["P", 0.125, 0.125, 0.1146], ["P", 0.375, 0.375, 0.1146], ["P", 0.125, 0.625, 0.1146], ["P", 0.375, 0.875, 0.1146], ["P", 0.625, 0.125, 0.1146], ["P", 0.875, 0.375, 0.1146], ["P", 0.625, 0.625, 0.1146], ["P", 0.875, 0.875, 0.1146], ["In", 0.9973, 0.003, 0.0755], ["In", 0.2529, 0.2495, 0.0744], ["In", 0.9956, 0.504, 0.0763], ["In", 0.2529, 0.7554, 0.0755], ["In", 0.4965, 0.9998, 0.0739], ["In", 0.7477, 0.25, 0.0757], ["In", 0.4988, 0.5006, 0.0756], ["In", 0.7567, 0.7446, 0.0745], ["P", 0.1165, 0.3763, 0.0356], ["P", 0.3703, 0.1254, 0.0321], ["P", 0.1431, 0.8991, 0.039], ["P", 0.3849, 0.6303, 0.0338], ["P", 0.629, 0.3809, 0.0358], ["P", 0.8644, 0.122, 0.035], ["P", 0.6212, 0.8631, 0.0359], ["P", 0.896, 0.6351, 0.0342], ["In", 0.9756, 0.2636, 0.9966], ["In", 0.2098, 0.0348, 0.9867], ["In", 0.0382, 0.7849, 0.9947], ["In", 0.2084, 0.5446, 0.0076], ["In", 0.5236, 0.234, 0.0004], ["In", 0.7621, 0.9695, 0.9982], ["In", 0.5409, 0.7172, 0.9908], ["In", 0.7718, 0.4986, 0.9993], ["Ca", 0.6351, 0.6827, 0.6963], ["O", 0.7479, 0.8248, 0.7241], ["O", 0.3774, 0.3352, 0.6607], ["O", 0.0663, 0.7726, 0.8415], ["Ca", 0.2541, 0.0343, 0.8909], ["O", 0.4217, 0.8852, 0.4174], ["O", 0.1173, 0.3194, 0.6987], ["O", 0.6684, 0.9006, 0.4781], ["Ca", 0.5183, 0.5053, 0.4658], ["Ca", 0.7062, 0.1736, 0.8107], ["O", 0.0517, 0.5705, 0.645], ["O", 0.584, 0.5781, 0.5756], ["Ca", 0.5139, 0.1908, 0.8708], ["Ca", 0.4826, 0.9774, 0.4826], ["Ca", 0.7957, 0.5052, 0.4324], ["Ca", 0.041, 0.2472, 0.4474], ["Ca", 0.1901, 0.0049, 0.6209], ["O", 0.0133, 0.9678, 0.6465], ["O", 0.2298, 0.0619, 0.7126], ["Ca", 0.0862, 0.7674, 0.6416], ["O", 0.4453, 0.927, 0.7538], ["Ca", 0.2611, 0.7251, 0.4871], ["O", 0.2049, 0.5283, 0.4956], ["Ca", 0.8809, 0.1223, 0.659], ["O", 0.5308, 0.0562, 0.5319], ["O", 0.1766, 0.2769, 0.779], ["Ca", 0.4343, 0.7332, 0.7721], ["Ca", 0.9099, 0.609, 0.6098], ["O", 0.6991, 0.9473, 0.9485], ["Ca", 0.4009, 0.9499, 0.5635], ["O", 0.7919, 0.5284, 0.7252], ["O", 0.5811, 0.8499, 0.5765], ["Ca", 0.2454, 0.9529, 0.7643], ["Ca", 0.0507, 0.6899, 0.7884], ["O", 0.4464, 0.788, 0.8276], ["O", 0.2888, 0.4473, 0.598], ["Ca", 0.4546, 0.477, 0.701], ["O", 0.6783, 0.6221, 0.9719], ["O", 0.6898, 0.575, 0.8073], ["O", 0.9299, 0.5431, 0.8167], ["O", 0.6215, 0.6094, 0.4087], ["Ca", 0.5402, 0.7543, 0.4473], ["O", 0.5402, 0.3293, 0.486], ["O", 0.5535, 0.8304, 0.6673], ["Ca", 0.7257, 0.4763, 0.5506], ["Ca", 0.2435, 0.0184, 0.4382], ["O", 0.8494, 0.3629, 0.9717], ["Ca", 0.9233, 0.4495, 0.7684], ["O", 0.8505, 0.1267, 0.9141], ["O", 0.2787, 0.8286, 0.8913], ["Ca", 0.4735, 0.9728, 0.8153], ["O", 0.6815, 0.0828, 0.7568], ["O", 0.7624, 0.9852, 0.6364], ["Ca", 0.2119, 0.4628, 0.6546], ["O", 0.5366, 0.6109, 0.7395], ["Ca", 0.7376, 0.2631, 0.9275], ["Ca", 0.8981, 0.1917, 0.5392], ["Ca", 0.1917, 0.6973, 0.7158], ["O", 0.2806, 0.9956, 0.8202], ["Ca", 0.772, 0.7706, 0.9431], ["Ca", 0.6185, 0.7078, 0.6198], ["Ca", 0.5187, 0.0025, 0.9417], ["Ca", 0.2417, 0.2087, 0.6761], ["O", 0.0579, 0.0151, 0.8825], ["Ca", 0.9447, 0.1614, 0.8679], ["O", 0.9005, 0.9832, 0.5359], ["O", 0.1717, 0.1951, 0.6186], ["Ca", 0.6396, 0.4628, 0.761], ["O", 0.9815, 0.4431, 0.4329], ["O", 0.3321, 0.1925, 0.8733], ["Ca", 0.3107, 0.2391, 0.4823], ["O", 0.057, 0.5629, 0.7441], ["Ca", 0.9046, 0.9697, 0.5985], ["O", 0.4352, 0.4191, 0.4188], ["O", 0.4019, 0.1153, 0.4508], ["O", 0.5706, 0.5408, 0.6575], ["Ca", 0.7704, 0.4369, 0.8338], ["Ca", 0.4709, 0.8079, 0.8838], ["O", 0.9698, 0.7797, 0.5922], ["Ca", 0.7533, 0.9825, 0.8866], ["O", 0.8818, 0.8042, 0.794], ["O", 0.9078, 0.1017, 0.7158], ["Ca", 0.7444, 0.4672, 0.6617], ["Ca", 0.9891, 0.0087, 0.4833], ["O", 0.5182, 0.0812, 0.6887], ["O", 0.1531, 0.6612, 0.9738], ["O", 0.4987, 0.1664, 0.8098], ["O", 0.3761, 0.6524, 0.4447], ["O", 0.8167, 0.5009, 0.4926], ["O", 0.7799, 0.3272, 0.7825], ["O", 0.9362, 0.9511, 0.4281], ["O", 0.5741, 0.1929, 0.9525], ["Ca", 0.7428, 0.3094, 0.484], ["O", 0.0589, 0.3065, 0.5471], ["Ca", 0.295, 0.1922, 0.8184], ["Ca", 0.6047, 0.9452, 0.7202], ["Ca", 0.0112, 0.5348, 0.4884], ["Ca", 0.0397, 0.8384, 0.5445], ["Ca", 0.189, 0.4243, 0.7408], ["Ca", 0.6863, 0.9569, 0.5376], ["O", 0.5505, 0.9904, 0.8805], ["O", 0.8744, 0.1613, 0.475], ["O", 0.1461, 0.1173, 0.4846], ["O", 0.7296, 0.2829, 0.5417], ["O", 0.8917, 0.8658, 0.9779], ["O", 0.1404, 0.6274, 0.4102], ["Ca", 0.7878, 0.7161, 0.4863], ["Ca", 0.8712, 0.705, 0.843], ["O", 0.182, 0.9575, 0.564], ["O", 0.0034, 0.7714, 0.6953], ["O", 0.1138, 0.8901, 0.9542], ["O", 0.8305, 0.7013, 0.4298], ["Ca", 0.7645, 0.0244, 0.4436], ["O", 0.7009, 0.283, 0.8676], ["Ca", 0.4771, 0.4648, 0.6114], ["O", 0.3245, 0.2489, 0.5413], ["O", 0.1922, 0.8391, 0.4439], ["Ca", 0.375, 0.9446, 0.685], ["O", 0.236, 0.757, 0.7713], ["Ca", 0.0012, 0.9448, 0.822], ["Ca", 0.3515, 0.243, 0.6046], ["O", 0.5448, 0.2849, 0.6012], ["O", 0.3278, 0.002, 0.9492], ["Ca", 0.5219, 0.2531, 0.4326], ["O", 0.0797, 0.1454, 0.9718], ["O", 0.3825, 0.0312, 0.6181], ["Ca", 0.9503, 0.5953, 0.6965], ["Ca", 0.837, 0.8436, 0.6718], ["Ca", 0.5492, 0.2509, 0.6681], ["O", 0.2194, 0.3107, 0.4345], ["Ca", 0.524, 0.7108, 0.5388], ["Ca", 0.7582, 0.2296, 0.7269], ["Ca", 0.0157, 0.769, 0.4341], ["O", 0.5636, 0.3223, 0.725], ["O", 0.6083, 0.649, 0.4912], ["Ca", 0.2231, 0.4176, 0.5462], ["O", 0.8553, 0.8084, 0.8932], ["Ca", 0.0652, 0.8256, 0.8961], ["O", 0.7142, 0.3311, 0.4257], ["O", 0.4836, 0.7874, 0.9452], ["Ca", 0.1672, 0.1406, 0.5454], ["O", 0.3977, 0.8287, 0.5118], ["O", 0.7474, 0.2723, 0.6649], ["Ca", 0.7615, 0.6904, 0.7668], ["O", 0.7877, 0.6657, 0.6517], ["O", 0.8216, 0.4431, 0.6017], ["O", 0.0522, 0.9848, 0.7659], ["Ca", 0.2873, 0.8065, 0.9482], ["O", 0.2244, 0.841, 0.6732], ["Ca", 0.9758, 0.0195, 0.9413], ["Ca", 0.852, 0.9659, 0.7578], ["Ca", 0.0793, 0.1681, 0.7423], ["Ca", 0.0264, 0.3094, 0.6044], ["Ca", 0.5726, 0.9814, 0.6333], ["Ca", 0.2575, 0.4963, 0.4381], ["Ca", 0.5016, 0.1565, 0.7487], ["Ca", 0.7373, 0.269, 0.6036], ["O", 0.9948, 0.7321, 0.4933], ["Ca", 0.074, 0.948, 0.7018], ["O", 0.6325, 0.1051, 0.4062], ["O", 0.1164, 0.124, 0.404], ["O", 0.9026, 0.1704, 0.5977], ["O", 0.2809, 0.54, 0.7034], ["Ca", 0.2558, 0.8063, 0.8334], ["O", 0.8424, 0.0561, 0.8333], ["Ca", 0.5313, 0.2417, 0.5405]]}, "structure_after_r2scan": {"lattice_angstrom": [[11.81, 0.0, 0.0], [0.0, 11.81, 0.0], [0.0, 0.0, 38.629]], "sites_fractional": [["In", 0.0029, 0.0015, 0.3802], ["In", 0.2313, 0.2381, 0.385], ["In", 0.027, 0.506, 0.3844], ["In", 0.2821, 0.7399, 0.4046], ["In", 0.4893, 0.0031, 0.3915], ["In", 0.7288, 0.2336, 0.3805], ["In", 0.5021, 0.5057, 0.3779], ["In", 0.738, 0.7157, 0.3824], ["P", 0.131, 0.3739, 0.3439], ["P", 0.3721, 0.1225, 0.3481], ["P", 0.1334, 0.8625, 0.3499], ["P", 0.368, 0.638, 0.3475], ["P", 0.6207, 0.3703, 0.3414], ["P", 0.872, 0.1264, 0.3448], ["P", 0.6255, 0.8723, 0.3502], ["P", 0.8815, 0.6126, 0.345], ["In", 0.0002, 0.2514, 0.306], ["In", 0.2441, 0.9935, 0.3084], ["In", 0.0045, 0.7525, 0.3078], ["In", 0.2549, 0.5064, 0.3069], ["In", 0.493, 0.2441, 0.3056], ["In", 0.7455, 0.994, 0.3075], ["In", 0.5009, 0.7522, 0.3081], ["In", 0.7503, 0.4971, 0.3052], ["P", 0.125, 0.125, 0.2675], ["P", 0.375, 0.375, 0.2675], ["P", 0.125, 0.625, 0.2675], ["P", 0.375, 0.875, 0.2675], ["P", 0.625, 0.125, 0.2675], ["P", 0.875, 0.375, 0.2675], ["P", 0.625, 0.625, 0.2675], ["P", 0.875, 0.875, 0.2675], ["In", 0.0, 0.0, 0.2293], ["In", 0.25, 0.25, 0.2293], ["In", 0.0, 0.5, 0.2293], ["In", 0.25, 0.75, 0.2293], ["In", 0.5, 0.0, 0.2293], ["In", 0.75, 0.25, 0.2293], ["In", 0.5, 0.5, 0.2293], ["In", 0.75, 0.75, 0.2293], ["P", 0.125, 0.375, 0.1911], ["P", 0.375, 0.125, 0.1911], ["P", 0.125, 0.875, 0.1911], ["P", 0.375, 0.625, 0.1911], ["P", 0.625, 0.375, 0.1911], ["P", 0.875, 0.125, 0.1911], ["P", 0.625, 0.875, 0.1911], ["P", 0.875, 0.625, 0.1911], ["In", 0.0, 0.25, 0.1529], ["In", 0.25, 0.0, 0.1529], ["In", 0.0, 0.75, 0.1529], ["In", 0.25, 0.5, 0.1529], ["In", 0.5, 0.25, 0.1529], ["In", 0.75, 0.0, 0.1529], ["In", 0.5, 0.75, 0.1529], ["In", 0.75, 0.5, 0.1529], ["P", 0.125, 0.125, 0.1146], ["P", 0.375, 0.375, 0.1146], ["P", 0.125, 0.625, 0.1146], ["P", 0.375, 0.875, 0.1146], ["P", 0.625, 0.125, 0.1146], ["P", 0.875, 0.375, 0.1146], ["P", 0.625, 0.625, 0.1146], ["P", 0.875, 0.875, 0.1146], ["In", 0.9973, 0.0029, 0.0753], ["In", 0.2523, 0.2488, 0.0744], ["In", 0.9958, 0.5031, 0.0759], ["In", 0.2529, 0.7551, 0.0752], ["In", 0.4949, 0.0006, 0.0739], ["In", 0.7477, 0.2501, 0.0758], ["In", 0.4985, 0.5009, 0.076], ["In", 0.7559, 0.7452, 0.0742], ["P", 0.1142, 0.3724, 0.0353], ["P", 0.3652, 0.1221, 0.0324], ["P", 0.1433, 0.8993, 0.0389], ["P", 0.3839, 0.6286, 0.0342], ["P", 0.6291, 0.3827, 0.0368], ["P", 0.8634, 0.1221, 0.0354], ["P", 0.6182, 0.8631, 0.0365], ["P", 0.8954, 0.6352, 0.0343], ["In", 0.97, 0.2624, 0.9955], ["In", 0.2012, 0.0312, 0.9847], ["In", 0.0352, 0.7843, 0.9952], ["In", 0.2079, 0.5408, 0.0082], ["In", 0.519, 0.2359, 0.0031], ["In", 0.7584, 0.9707, 0.9988], ["In", 0.5381, 0.7177, 0.9912], ["In", 0.77, 0.4988, 0.9993], ["Ca", 0.6229, 0.6521, 0.6982], ["O", 0.7252, 0.7939, 0.729], ["O", 0.3596, 0.3109, 0.6572], ["O", 0.0613, 0.7667, 0.8393], ["Ca", 0.2475, 0.0287, 0.8894], ["O", 0.4154, 0.8691, 0.4181], ["O", 0.0819, 0.2956, 0.7023], ["O", 0.6589, 0.8872, 0.4763], ["Ca", 0.5061, 0.4924, 0.4657], ["Ca", 0.6947, 0.1597, 0.8085], ["O", 0.0445, 0.5619, 0.6464], ["O", 0.5845, 0.5582, 0.5731], ["Ca", 0.499, 0.1827, 0.8672], ["Ca", 0.472, 0.9559, 0.4809], ["Ca", 0.7891, 0.4992, 0.4319], ["Ca", 0.0394, 0.2359, 0.4479], ["Ca", 0.1708, 0.0019, 0.616], ["O", 0.0105, 0.9539, 0.6442], ["O", 0.2113, 0.0543, 0.711], ["Ca", 0.0728, 0.7578, 0.6448], ["O", 0.4312, 0.9422, 0.7511], ["Ca", 0.2549, 0.7114, 0.4866], ["O", 0.1969, 0.5174, 0.4943], ["Ca", 0.8723, 0.1021, 0.6575], ["O", 0.5153, 0.0408, 0.5296], ["O", 0.1447, 0.2611, 0.7808], ["Ca", 0.4496, 0.66, 0.7835], ["Ca", 0.9046, 0.5918, 0.6107], ["O", 0.6991, 0.9495, 0.9488], ["Ca", 0.3895, 0.9319, 0.5625], ["O", 0.773, 0.5111, 0.7248], ["O", 0.5748, 0.8353, 0.5754], ["Ca", 0.2418, 0.933, 0.7612], ["Ca", 0.0393, 0.7277, 0.7767], ["O", 0.4445, 0.7801, 0.8294], ["O", 0.2837, 0.4352, 0.5942], ["Ca", 0.4332, 0.4469, 0.6959], ["O", 0.6761, 0.6234, 0.9726], ["O", 0.6038, 0.5568, 0.8004], ["O", 0.8498, 0.5435, 0.8149], ["O", 0.6193, 0.6027, 0.4066], ["Ca", 0.5378, 0.7379, 0.4444], ["O", 0.521, 0.3103, 0.4834], ["O", 0.5682, 0.8027, 0.6657], ["Ca", 0.729, 0.459, 0.5484], ["Ca", 0.2337, 0.0054, 0.4355], ["O", 0.8455, 0.3638, 0.9713], ["Ca", 0.9004, 0.4381, 0.7709], ["O", 0.8461, 0.1307, 0.9129], ["O", 0.2706, 0.8238, 0.8911], ["Ca", 0.4625, 0.9591, 0.8095], ["O", 0.6711, 0.0621, 0.7562], ["O", 0.7554, 0.9635, 0.6366], ["Ca", 0.1998, 0.4513, 0.6484], ["O", 0.4975, 0.5791, 0.7336], ["Ca", 0.7259, 0.2622, 0.926], ["Ca", 0.8852, 0.1681, 0.5368], ["Ca", 0.2191, 0.674, 0.7168], ["O", 0.27, 0.9824, 0.8178], ["Ca", 0.7696, 0.7725, 0.9435], ["Ca", 0.6151, 0.682, 0.6201], ["Ca", 0.5162, 0.0031, 0.9426], ["Ca", 0.2111, 0.2033, 0.6751], ["O", 0.0523, 0.0114, 0.8822], ["Ca", 0.9467, 0.1612, 0.8675], ["O", 0.8876, 0.9619, 0.5336], ["O", 0.1548, 0.1919, 0.6172], ["Ca", 0.6168, 0.437, 0.7539], ["O", 0.9762, 0.4351, 0.4315], ["O", 0.3156, 0.1864, 0.8703], ["Ca", 0.3222, 0.2216, 0.4794], ["O", 0.0373, 0.5554, 0.7484], ["Ca", 0.8922, 0.9467, 0.598], ["O", 0.4286, 0.4125, 0.4166], ["O", 0.4061, 0.0951, 0.4419], ["O", 0.561, 0.5149, 0.6549], ["Ca", 0.7035, 0.4336, 0.8309], ["Ca", 0.4644, 0.8121, 0.8844], ["O", 0.9633, 0.7608, 0.5916], ["Ca", 0.7481, 0.9848, 0.8858], ["O", 0.8613, 0.7994, 0.7978], ["O", 0.8944, 0.0728, 0.7148], ["Ca", 0.7363, 0.4453, 0.6625], ["Ca", 0.9854, 0.9912, 0.4816], ["O", 0.5151, 0.0553, 0.6847], ["O", 0.153, 0.6611, 0.9755], ["O", 0.487, 0.1533, 0.8078], ["O", 0.3707, 0.6383, 0.4444], ["O", 0.8119, 0.4819, 0.4915], ["O", 0.7513, 0.3172, 0.781], ["O", 0.933, 0.9398, 0.4264], ["O", 0.5745, 0.1884, 0.9567], ["Ca", 0.7374, 0.2945, 0.4819], ["O", 0.0467, 0.2866, 0.5424], ["Ca", 0.28, 0.1781, 0.8155], ["Ca", 0.5866, 0.9191, 0.7189], ["Ca", 0.0031, 0.5231, 0.4872], ["Ca", 0.0296, 0.821, 0.5434], ["Ca", 0.1584, 0.4076, 0.7412], ["Ca", 0.6742, 0.9445, 0.5362], ["O", 0.5448, 0.9909, 0.8828], ["O", 0.8695, 0.1461, 0.4735], ["O", 0.1455, 0.0991, 0.4813], ["O", 0.7189, 0.265, 0.5393], ["O", 0.887, 0.8646, 0.9798], ["O", 0.1359, 0.6184, 0.4093], ["Ca", 0.7807, 0.7132, 0.4849], ["Ca", 0.8848, 0.7001, 0.8455], ["O", 0.1702, 0.9472, 0.5599], ["O", 0.9773, 0.7623, 0.6971], ["O", 0.1081, 0.8882, 0.954], ["O", 0.8237, 0.6953, 0.4291], ["Ca", 0.7598, 0.0104, 0.442], ["O", 0.6699, 0.2826, 0.8687], ["Ca", 0.4718, 0.4469, 0.6073], ["O", 0.3165, 0.2353, 0.5381], ["O", 0.1861, 0.827, 0.4436], ["Ca", 0.3515, 0.9494, 0.6813], ["O", 0.2387, 0.7384, 0.7721], ["Ca", 0.99, 0.9407, 0.8223], ["Ca", 0.3378, 0.2281, 0.603], ["O", 0.5335, 0.2652, 0.5988], ["O", 0.3228, 0.9999, 0.9485], ["Ca", 0.5194, 0.2497, 0.4285], ["O", 0.0703, 0.1417, 0.971], ["O", 0.3642, 0.0098, 0.6182], ["Ca", 0.941, 0.5818, 0.6982], ["Ca", 0.8064, 0.8194, 0.674], ["Ca", 0.5361, 0.2265, 0.6643], ["O", 0.2197, 0.2979, 0.4354], ["Ca", 0.5219, 0.6946, 0.5378], ["Ca", 0.7439, 0.2055, 0.7241], ["Ca", 0.0101, 0.7573, 0.4326], ["O", 0.5497, 0.2967, 0.7198], ["O", 0.6043, 0.6346, 0.489], ["Ca", 0.2135, 0.4007, 0.5431], ["O", 0.8593, 0.8116, 0.8948], ["Ca", 0.0668, 0.8242, 0.8951], ["O", 0.7061, 0.328, 0.4249], ["O", 0.4794, 0.7884, 0.9462], ["Ca", 0.1602, 0.1276, 0.54], ["O", 0.3912, 0.8115, 0.5123], ["O", 0.7372, 0.2508, 0.6625], ["Ca", 0.7476, 0.6651, 0.7745], ["O", 0.7802, 0.6393, 0.6521], ["O", 0.8282, 0.4198, 0.5986], ["O", 0.0423, 0.9407, 0.7647], ["Ca", 0.2833, 0.8039, 0.9482], ["O", 0.2163, 0.8183, 0.6787], ["Ca", 0.9646, 0.0143, 0.9399], ["Ca", 0.8322, 0.9393, 0.7565], ["Ca", 0.0602, 0.1487, 0.742], ["Ca", 0.0031, 0.2948, 0.5993], ["Ca", 0.567, 0.9549, 0.6324], ["Ca", 0.2492, 0.4852, 0.437], ["Ca", 0.49, 0.1337, 0.7461], ["Ca", 0.7271, 0.2515, 0.6017], ["O", 0.9855, 0.7204, 0.4917], ["Ca", 0.0581, 0.9319, 0.7013], ["O", 0.6341, 0.1019, 0.4062], ["O", 0.1114, 0.1182, 0.4032], ["O", 0.8878, 0.1475, 0.5951], ["O", 0.2572, 0.5033, 0.7006], ["Ca", 0.2512, 0.7934, 0.8315], ["O", 0.8377, 0.0582, 0.8345], ["Ca", 0.5221, 0.2264, 0.5391]]}, "definitions": "The barrier for holes is the channel's valence edge less the insulator's, and that for electrons is the insulator's conduction edge less the channel's. By our own rule, the glass's valence edge passes over one filled level for every 20 anions, which in oxides usually puts it 0.2 to 0.7 eV under the highest, and with nitrogen can put it further. Its conduction edge passes over up to as many empty levels that are spread over fewer than ten atoms.", "run_times": ["r²SCAN and HSE06 on the channel's crystal in our DFT code (8 atoms): 28 s on 16 vCPUs (AMD EPYC).", "melt, quench and vibrations of the glass with PET-MAD, 6 runs (112 atoms): 1,870 to 2,284 s each on 4 vCPUs (AMD EPYC).", "r²SCAN relaxation of the glass in our DFT code, 6 runs (112 atoms): 133 to 741 s each on 16 vCPUs (AMD EPYC).", "levels of the glass in our DFT code, once with HSE06 and twice with dielectric-dependent PBE0, 6 runs (112 atoms): 326 to 710 s each on 16 vCPUs (AMD EPYC, Intel Xeon).", "melt and quench of the insulator on the channel with PET-MAD, 10 runs (254 atoms): 542 to 1,240 s each on 16 vCPUs (AMD EPYC, Intel Xeon).", "r²SCAN relaxation of the stack in our DFT code, 10 runs (254 atoms): 349 to 692 s each on 16 vCPUs (AMD EPYC, Intel Xeon)."]}